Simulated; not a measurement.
{"material": "amorphous SiO₂/largely crystalline HfO₂ with an oxide layer of 75% Tb and 25% Ti", "family": "dipole layers between amorphous silica and largely crystalline hafnia", "design": {"dopant": "Ti", "codopant": "Tb", "share": 75}, "added_cations_1e14_per_cm2": {"Tb": 5.44, "Ti": 1.81}, "method": "Learned potentials made this structure. NEP89 quenched the two films, and PET-MAD relaxed them, and then, with every mass set to 25 u, melted the middle of the stack at 5000 K, held it at 3200 K for 4.5 ps, cooled it to 1400 K in 9 ps and then to 100 K, and relaxed it. r²SCAN in our DFT code at 500 eV (PAW, Γ point, dipole correction) then relaxed it for up to 12 steps, towards 0.12 eV/Å. Atoms tagged 0 stayed where the potentials put them, and those tagged 2 moved as one body. The undoped stacks' and crystalline oxides' values were calculated beforehand in our DFT code, with the same PAW files. A threshold shift is the vacuum step of a blank, which is the same stack with a layer of HfO₂, less this stack's. The learned potential is poor for open 4f shells, so it melted Y in place of Tb, and only the DFT relaxation tells the two apart. There Tb is trivalent, with its 4f electrons held in the core, so their levels are left out of the gap.", "check_against_measurements": "This method missed its check: for six elements, differences between mean shifts were 0.32 V off, where 0.25 was allowed and predicting no change gives 0.44. That supports a large change's direction, and not its size. The other quantities are unchecked. No measured shift was compared for Tb. Measured with Ti alone, in other stacks: about +0.25 V for 1 nm of its oxide (Maeng et al., Applied Physics Letters 96, 082905, 2010).", "limits": "There is no silicon channel, gate metal or fixed charge, and the layer was put at the interface by hand. The potentials have no explicit long-range electrostatics. PET-MAD's energies favour large dipoles more than r²SCAN's do, so it probably exaggerates differences between layers. The slab's free faces can set its gap. The melt's height is fixed by an assumed volume for each oxide, which the added thickness mostly repeats.", "note": "This is one small glass. Its step scatters from glass to glass by 0.6 to 1.2 V, depending on the layer, so only the mean of many is a prediction. A state's shares are as our DFT code divides it among the atoms, and another division would give other shares.", "caution": "Some of these results are doubtful; see the notes after them.", "zero_of_the_shifts": "The blank only adds HfO₂ to HfO₂, which should shift nothing, yet its vacuum step lies 0.26 ± 0.05 V from that of the stack with no layer, for an unknown cause. So the zero of these shifts is unsure by about that much, and those from the blank were mostly more negative than the measured ones. This layer's mean shift is negative from the blank and positive from the stack with no layer, so the calculation doesn't show which way it moves a threshold.", "threshold_shift_of_all_cells_V": {"mean": -0.257, "standard_error": 0.068, "cells": 128, "mean_from_the_stack_with_no_layer": 0.008}, "r2SCAN": {"vacuum_step_hafnia_less_silica_eV": -2.868, "slab_gap_eV": 3.242, "highest_filled_state_shares": {"Si": 0.02, "O": 0.96, "Hf": 0.01, "Ti": 0.0, "Tb": 0.01}, "lowest_empty_state_shares": {"Si": 0.0, "O": 0.39, "Hf": 0.61, "Ti": 0.0, "Tb": 0.0}, "threshold_shift_V": 1.263, "largest_force_left_eV_per_angstrom": 0.08, "dopants": {"Tb": {"effective_coordination_number": 5.28, "oxygen_bond_angstrom": 2.266, "share_of_its_oxygens_on_Si": 0.38, "share_of_its_oxygens_on_Hf": 0.62}, "Ti": {"effective_coordination_number": 4.35, "oxygen_bond_angstrom": 1.855, "share_of_its_oxygens_on_Si": 0.67, "share_of_its_oxygens_on_Hf": 0.11}}, "Si_O_Si_bridges": 40, "oxygens_on_one_Si": 16, "O_O_bonds": 0}, "structure_from_the_learned_potentials": {"cell_angstrom": [10.5, 10.5, 29.0], "elements": "Si Si O O Si O O Si O Si Si Si O O O O Si Si O O O O Si O O O O O Si O Si O O O O O Si O Si O Si O O O O O O O O O Si O Si Si Si Si O Si O O O O O Si Si O O O O O O Si O Hf O Hf O O O O O O O O O Hf O Hf Hf O O O O O O Hf Hf O Hf Hf O O O O O O Hf Hf O Hf Hf Hf O O Hf O Hf O O Hf O Hf O O Hf Hf O Hf O O O O O O Hf O O O O Hf O Hf O O O O O O Ti Tb O O Tb O Ti Tb O O O Tb O O Tb O Tb", "tags": "011000010001101000101101010110100101011010111000000101110001111011010101222121111121211212211212111121122221112122212222222212112221112211221111111111111111111111111", "positions_angstrom": [[4.136, 7.156, 6.204], [6.085, 0.009, 12.997], [7.789, 2.962, 11.041], [8.192, 3.64, 8.522], [0.783, 10.255, 5.856], [3.46, 0.611, 8.888], [5.888, 6.121, 8.422], [4.065, 6.554, 11.516], [10.328, 5.417, 7.801], [1.398, 2.364, 6.349], [1.23, 7.497, 5.775], [4.605, 9.136, 16.465], [7.791, 7.267, 11.544], [1.045, 3.868, 5.925], [2.683, 2.903, 9.893], [9.166, 0.664, 8.721], [3.33, 0.616, 7.28], [4.938, 7.411, 8.819], [6.024, 8.925, 12.814], [4.761, 0.127, 6.741], [7.158, 5.917, 14.26], [1.204, 3.052, 13.945], [5.347, 4.935, 7.4], [3.144, 1.122, 11.689], [4.253, 4.158, 8.31], [5.353, 0.078, 16.638], [7.31, 9.97, 6.957], [1.29, 6.348, 9.778], [9.117, 6.784, 10.792], [4.71, 5.647, 6.085], [8.774, 3.692, 10.024], [0.608, 2.029, 7.73], [0.932, 1.259, 5.22], [1.11, 0.739, 9.977], [3.703, 7.352, 7.763], [3.841, 5.096, 10.832], [5.804, 9.42, 7.025], [5.285, 2.985, 10.433], [1.361, 4.678, 13.829], [8.168, 1.87, 6.575], [10.485, 1.536, 9.14], [9.794, 10.191, 6.452], [7.402, 0.313, 13.959], [6.279, 0.876, 11.649], [4.268, 5.467, 18.128], [0.265, 6.257, 5.332], [1.03, 7.616, 7.404], [5.348, 8.243, 5.957], [2.071, 10.156, 6.874], [5.714, 8.797, 8.529], [7.937, 3.423, 6.949], [10.132, 2.833, 10.026], [8.584, 0.428, 7.199], [2.645, 1.289, 10.167], [4.015, 3.803, 9.872], [1.285, 6.382, 11.42], [6.418, 3.913, 6.772], [10.377, 4.962, 6.238], [2.784, 7.264, 5.347], [4.607, 7.521, 10.364], [1.332, 4.978, 12.21], [9.039, 5.193, 10.532], [9.952, 10.345, 14.567], [0.256, 6.779, 8.569], [6.345, 2.504, 11.562], [10.379, 7.132, 11.781], [2.973, 2.084, 6.651], [9.474, 7.449, 9.324], [0.846, 8.879, 5.005], [2.616, 7.16, 11.946], [8.918, 4.305, 5.994], [8.432, 9.859, 14.893], [3.419, 0.31, 23.931], [10.038, 7.307, 22.468], [5.905, 2.058, 22.168], [8.42, 5.393, 19.871], [5.902, 5.557, 22.175], [4.473, 7.28, 20.188], [7.292, 0.358, 20.108], [9.731, 3.866, 20.293], [1.636, 5.612, 18.124], [1.939, 0.258, 19.825], [0.653, 9.056, 22.175], [8.928, 2.511, 15.497], [0.651, 5.558, 22.181], [0.394, 0.129, 18.546], [9.639, 9.064, 18.415], [2.126, 2.058, 23.56], [5.868, 0.092, 18.66], [8.667, 3.806, 23.936], [8.628, 2.063, 21.972], [5.583, 7.822, 16.446], [9.532, 5.451, 18.123], [3.381, 2.065, 21.976], [0.872, 0.529, 16.709], [10.038, 3.808, 22.465], [0.225, 1.826, 15.223], [6.832, 1.93, 18.182], [0.39, 3.913, 18.412], [8.384, 2.048, 19.831], [5.903, 9.057, 22.172], [7.229, 3.715, 19.924], [9.745, 0.274, 20.367], [3.379, 9.056, 21.979], [3.416, 3.807, 23.934], [8.625, 5.557, 21.979], [2.124, 5.556, 23.564], [2.974, 8.97, 19.799], [1.867, 7.264, 20.072], [8.44, 9.147, 19.954], [2.124, 9.056, 23.563], [0.414, 7.278, 18.366], [8.667, 0.31, 23.926], [8.666, 7.308, 23.938], [7.374, 9.056, 23.56], [1.658, 8.888, 18.141], [10.042, 0.308, 22.459], [6.226, 3.806, 23.986], [3.376, 5.557, 21.978], [7.375, 2.058, 23.556], [3.416, 7.307, 23.933], [4.791, 0.308, 22.461], [6.228, 0.31, 23.986], [0.976, 3.806, 23.992], [3.019, 5.515, 19.802], [7.373, 5.556, 23.563], [6.89, 5.813, 18.607], [5.73, 3.81, 18.41], [0.978, 0.309, 23.986], [0.976, 7.31, 23.995], [6.225, 7.308, 23.988], [4.53, 3.956, 20.288], [4.564, 0.22, 20.194], [0.043, 7.541, 16.421], [4.788, 3.807, 22.46], [8.628, 9.054, 21.978], [4.272, 9.024, 18.182], [6.759, 8.707, 18.944], [0.654, 2.059, 22.172], [4.788, 7.305, 22.462], [2.771, 5.151, 14.567], [5.488, 7.167, 18.331], [9.44, 7.234, 20.204], [4.157, 2.575, 18.007], [1.924, 0.572, 14.332], [6.096, 3.134, 13.018], [9.902, 2.029, 18.497], [1.147, 3.149, 16.746], [3.252, 1.432, 13.569], [9.014, 6.285, 15.465], [4.801, 0.468, 13.842], [0.075, 5.401, 14.494], [3.153, 3.887, 16.395], [1.856, 3.788, 19.798], [6.901, 7.363, 13.121], [3.183, 2.076, 19.836], [5.143, 6.408, 12.716], [8.224, 8.272, 14.433], [5.832, 3.944, 16.352], [1.266, 9.233, 15.511], [3.878, 2.79, 14.667], [3.342, 8.937, 15.581], [6.933, 1.764, 15.792], [7.999, 10.338, 16.362], [5.258, 4.656, 14.174]]}, "structure_after_r2SCAN": {"cell_angstrom": [10.5, 10.5, 29.0], "elements": "Si Si O O Si O O Si O Si Si Si O O O O Si Si O O O O Si O O O O O Si O Si O O O O O Si O Si O Si O O O O O O O O O Si O Si Si Si Si O Si O O O O O Si Si O O O O O O Si O Hf O Hf O O O O O O O O O Hf O Hf Hf O O O O O O Hf Hf O Hf Hf O O O O O O Hf Hf O Hf Hf Hf O O Hf O Hf O O Hf O Hf O O Hf Hf O Hf O O O O O O Hf O O O O Hf O Hf O O O O O O Ti Tb O O Tb O Ti Tb O O O Tb O O Tb O Tb", "tags": "011000010001101000101101010110100101011010111000000101110001111011010101222121111121211212211212111121122221112122212222222212112221112211221111111111111111111111111", "positions_angstrom": [[4.136, 7.156, 6.204], [5.88, -0.224, 12.756], [7.718, 2.812, 11.014], [8.192, 3.64, 8.522], [0.783, 10.255, 5.856], [3.46, 0.611, 8.888], [5.888, 6.121, 8.422], [3.926, 6.5, 11.468], [10.328, 5.417, 7.801], [1.398, 2.364, 6.349], [1.23, 7.497, 5.775], [4.251, 8.675, 16.042], [7.677, 7.187, 11.455], [1.045, 3.868, 5.925], [2.629, 2.857, 9.868], [9.166, 0.664, 8.721], [3.33, 0.616, 7.28], [4.938, 7.411, 8.819], [5.757, 8.7, 12.601], [4.761, 0.127, 6.741], [6.975, 5.603, 13.977], [1.078, 2.723, 13.665], [5.347, 4.935, 7.4], [3.086, 1.007, 11.62], [4.253, 4.158, 8.31], [5.086, -0.445, 16.253], [7.31, 9.97, 6.957], [1.291, 6.36, 9.751], [9.035, 6.697, 10.765], [4.71, 5.647, 6.085], [8.718, 3.606, 10.038], [0.608, 2.029, 7.73], [0.932, 1.259, 5.22], [1.075, 0.682, 9.94], [3.703, 7.352, 7.763], [3.707, 5.051, 10.785], [5.804, 9.42, 7.025], [5.201, 2.974, 10.495], [1.163, 4.358, 13.534], [8.168, 1.87, 6.575], [10.473, 1.528, 9.127], [9.794, 10.191, 6.452], [7.219, 0.022, 13.692], [6.119, 0.697, 11.448], [3.772, 5.038, 17.78], [0.265, 6.257, 5.332], [1.03, 7.616, 7.404], [5.348, 8.243, 5.957], [2.071, 10.156, 6.874], [5.714, 8.797, 8.529], [7.937, 3.423, 6.949], [10.102, 2.788, 10.056], [8.584, 0.428, 7.199], [2.592, 1.245, 10.116], [3.955, 3.766, 9.845], [1.188, 6.285, 11.37], [6.418, 3.913, 6.772], [10.377, 4.962, 6.238], [2.784, 7.264, 5.347], [4.492, 7.486, 10.345], [1.188, 4.786, 11.966], [8.945, 5.1, 10.576], [9.696, 10.029, 14.251], [0.256, 6.779, 8.569], [6.274, 2.325, 11.521], [10.289, 7.017, 11.78], [2.973, 2.084, 6.651], [9.44, 7.385, 9.326], [0.846, 8.879, 5.005], [2.485, 7.051, 11.984], [8.918, 4.305, 5.994], [8.185, 9.586, 14.675], [2.819, -0.123, 23.556], [9.438, 6.875, 22.092], [5.305, 1.625, 21.792], [7.934, 4.985, 19.512], [5.302, 5.124, 21.799], [3.929, 6.872, 19.82], [6.755, -0.074, 19.737], [9.222, 3.449, 19.925], [1.158, 5.183, 17.757], [1.374, -0.176, 19.47], [0.053, 8.623, 21.8], [8.655, 2.268, 15.16], [0.051, 5.126, 21.806], [-0.145, -0.286, 18.161], [9.156, 8.595, 18.065], [1.526, 1.626, 23.184], [5.36, -0.293, 18.279], [8.067, 3.374, 23.561], [8.028, 1.63, 21.597], [5.143, 7.3, 16.083], [9.038, 5.056, 17.727], [2.781, 1.632, 21.6], [0.474, 0.184, 16.406], [9.438, 3.375, 22.089], [-0.073, 1.502, 14.882], [6.375, 1.529, 17.845], [-0.116, 3.497, 18.058], [7.86, 1.61, 19.445], [5.303, 8.624, 21.797], [6.742, 3.297, 19.608], [9.185, -0.156, 19.986], [2.779, 8.623, 21.604], [2.816, 3.374, 23.559], [8.025, 5.124, 21.604], [1.524, 5.124, 23.189], [2.474, 8.584, 19.388], [1.353, 6.871, 19.678], [7.91, 8.709, 19.57], [1.524, 8.623, 23.187], [-0.042, 6.883, 17.997], [8.067, -0.123, 23.551], [8.066, 6.875, 23.562], [6.774, 8.623, 23.185], [1.194, 8.499, 17.734], [9.442, -0.125, 22.084], [5.626, 3.374, 23.61], [2.776, 5.124, 21.602], [6.775, 1.626, 23.181], [2.816, 6.874, 23.557], [4.191, -0.125, 22.086], [5.628, -0.123, 23.61], [0.376, 3.373, 23.616], [2.5, 5.106, 19.439], [6.773, 5.123, 23.187], [6.363, 5.434, 18.388], [5.294, 3.395, 18.1], [0.378, -0.124, 23.61], [0.376, 6.877, 23.62], [5.625, 6.875, 23.613], [3.981, 3.535, 19.939], [4.004, -0.235, 19.809], [-0.302, 7.134, 16.066], [4.188, 3.374, 22.085], [8.028, 8.621, 21.602], [3.786, 8.608, 17.746], [6.237, 8.3, 18.564], [0.054, 1.627, 21.797], [4.188, 6.873, 22.086], [2.538, 4.864, 14.3], [4.98, 6.748, 17.988], [8.919, 6.81, 19.882], [3.758, 2.13, 17.641], [1.714, 0.28, 14.162], [6.056, 2.792, 13.058], [9.423, 1.622, 18.157], [0.745, 2.745, 16.453], [3.054, 1.189, 13.47], [8.735, 5.723, 15.242], [4.686, 0.305, 13.694], [-0.159, 4.96, 14.224], [2.696, 3.627, 16.136], [1.331, 3.383, 19.445], [6.718, 7.172, 12.991], [2.641, 1.646, 19.422], [4.968, 6.259, 12.67], [7.913, 7.993, 14.326], [5.634, 3.68, 16.136], [0.951, 8.864, 15.199], [3.701, 2.534, 14.544], [3.038, 8.519, 15.088], [6.584, 1.514, 15.376], [7.8, 10.153, 16.124], [5.037, 4.423, 14.014]]}, "notes_on_the_results": {"known_limit": "Where our DFT code holds a lanthanide's 4f shell in the core, it uses pslibrary's PAW files with an added f projector. That projector was set by agreement with VASP, so a repeat in VASP isn't wholly independent. "}, "run_times": ["melt and quench of 2 cells with the learned potential PET-MAD, 64 runs (165 atoms): 2,053 to 5,616 s each on 4 vCPUs (AMD EPYC, Intel Xeon).", "r²SCAN relaxation in our DFT code, 128 runs (165 atoms): 130 to 933 s each on 16 vCPUs (AMD EPYC, Intel Xeon).", "HSE06 single point in our DFT code, 4 runs (165 atoms): 661 to 766 s each on 16 vCPUs (AMD EPYC)."]}